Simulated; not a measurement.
{"step": "CH2CH* → CH2* + CH*", "face": "Mo₅Si₃(110)", "about": "Part of a network of reactions for the thermal atomic layer deposition of Mo5Si3 on itself. The slab was cut from the crystal at rev-vdW-DF2's lattice (a = 9.661, c = 4.905 Å), and is 6.8 Å thick, with its lowest 39% of atoms held and Si outermost. In rev-vdW-DF2 it had the lowest surface energy of 18 endings of 3 low-index faces that aren't polar, each in its smallest cell, at chemical potentials midway between those of the film's equilibria with its two neighbouring solids. In rev-vdW-DF2's tests of this slab with Cl, CO and an adatom, a finer k-mesh than the energies' moved an energy of adsorption by up to 0.01 eV (0.7%), a wider cell (where the site was the same) by 0.010 eV (0.5%), and more held layers by 0.11 eV (5.8%), where the percentages are of those energies' mean size.", "method": "Plane-wave PAW DFT in our DFT code. rev-vdW-DF2 made the structures and vibrations, from starts that learned potentials proposed, and r²SCAN+rVV10, optB88-vdW and RPBE are single points on those structures. optB88-vdW is close kin to rev-vdW-DF2, so their agreement shows little, and RPBE has no dispersion, so it binds large fragments too weakly. A star marks what is adsorbed. Each fragment is alone in its cell on a clean face, where a film that grows is crowded and rough. Energies are electronic, with no zero-point energy unless they say so. The slab is Mo30Si24, with its lowest 21 atoms held, in a cell of 1.01 nm² by 22.5 Å, with a dipole correction. Its k-mesh is 2×2 shifted for structures and 3×3 for energies, which are extrapolated from a Gaussian smearing of 0.2 eV. Each energy had a search for lower electronic states. rev-vdW-DF2's also tested for a magnet, and the other methods have spin only where it found one. Wavenumbers are with the slab held still, so by the reduced mass the stretch of a bond to one of its atoms is too low, by up to about half where that atom is much the lighter. Reactants and products are each at their lowest found, and apart, from runs that aren't among those timed here. Atoms count as bonded within 1.22 times the sum of their covalent radii plus 0.1 Å, and hollows of different stacking aren't told apart.", "search": "The learned potential PET-MAD began 18 scans and 40 guesses with the bonds half made, and refined the lowest, which it also tried at 24 other places. Another learned potential climbed from 32 copies of the lowest tops. DFT tried 2 of the lowest paths, and a lower one may exist. Moves between sites and conformers are taken to be faster than the step. One calculator jumped between all these structures, which is the likely cause of any warning on its trajectory's energy.", "known_errors": ["Against 15 barriers of small molecules on Ru, Rh, Ir and NiAl, derived from measurements (three are those of functionals that match molecular beams, one of them RPBE), the mean absolute error was 0.41 eV (46% of the mean size) in rev-vdW-DF2, 0.50 (55%) in r²SCAN+rVV10, 0.35 (39%) in optB88-vdW and 0.16 (18%) in RPBE. On average rev-vdW-DF2 put the 7 from the gas 0.56 eV (77%) too low, the 5 splittings on the surface 0.29 eV (31%) too low and the 3 recombinations 0.28 eV (22%) too high. In rev-vdW-DF2, 29 differences between them of over 0.2 eV (0.87 on average) were 58% off, and 86% had the right sign. So rev-vdW-DF2 missed our pass mark (0.2 eV and 25%, with differences under 50% off and 85% right in sign). RPBE met it. Trends between faces are barely tested. No measured case had a halogen, a precursor or a large ligand, or was on Mo or a silicide.", "A random 162 steps were searched again on PET-MAD alone, about three times as hard and from another seed. In rev-vdW-DF2 its top was over 0.1 eV lower (about 14% of a typical barrier) in 24, and that much higher in 11. Only 10 of the lower ones were converged saddles that lead to the products, and those were at most 0.5 eV lower.", "As a test of the program alone, VASP made r²SCAN+rVV10 single points on the same structures for 1099 steps of smaller fragments without spin. Its barriers differed from our DFT code's by a mean 0.004 eV (0.6% of their mean size), and by at most 0.03."], "outcome": "The top is a saddle that was converged on DFT's forces, with a negative curvature along its mode. DFT relaxations from its two sides gave the structures before and after it. Those could stop at 0.05 eV/Å, so either may be a shelf and no true minimum.", "top_above_the_reactants_eV": {"rev-vdW-DF2": 0.98, "r²SCAN+rVV10": 0.95, "optB88-vdW": 1.02, "RPBE": 0.97, "range": "0.07 eV, 7% of their mean size (0.07 eV without RPBE)"}, "reaction_energy_eV": {"rev-vdW-DF2": -0.05, "r²SCAN+rVV10": -0.21, "optB88-vdW": -0.04, "RPBE": -0.12, "range": "0.17 eV, 162% of their mean size (0.17 eV without RPBE)", "signs": "agree"}, "rates": {"about": "By transition-state theory, at kT/h over the highest in free energy of the top and the two sides, with no tunnelling, diffusion or count of equivalent paths. Where two fragments meet, a constant is per site, and is to be multiplied by both coverages. The adsorbate's atoms vibrate harmonically on a rigid slab, with imaginary modes and those under 50 cm⁻¹ raised to that, which understates the entropy of what is loosely bound.", "°C": [200, 300, 400], "forward": {"rev-vdW-DF2_zero_point_change_to_the_top_eV": -0.08, "rev-vdW-DF2_prefactor_over_the_top_at_300_°C_per_s": "5.7e+12", "log10_rate_constant_per_s": {"rev-vdW-DF2": [3.1, 4.9, 6.1], "r²SCAN+rVV10": [3.4, 5.1, 6.3], "optB88-vdW": [2.7, 4.5, 5.8], "RPBE": [3.3, 5.0, 6.2], "range": [0.7, 0.6, 0.5], "range_without_RPBE": [0.7, 0.6, 0.5]}}, "backward": {"rev-vdW-DF2_zero_point_change_to_the_top_eV": 0.0, "rev-vdW-DF2_prefactor_over_the_top_at_300_°C_per_s": "7.1e+12", "log10_rate_constant_per_s": {"rev-vdW-DF2": [1.9, 3.8, 5.2], "r²SCAN+rVV10": [0.5, 2.7, 4.2], "optB88-vdW": [1.6, 3.6, 5.0], "RPBE": [1.3, 3.3, 4.7], "range": [1.4, 1.1, 1.0], "range_without_RPBE": [1.4, 1.1, 1.0]}}}, "in_rev-vdW-DF2": {"apart": {"CH2CH*": "C to 2 Mo; C to 1 Mo", "CH2*": "C to 2 Si", "CH*": "C to 2 Mo and 1 Si"}, "along_the_path": {"before": {"eV_against_the_top_on_the_structures_mesh": -0.56, "parting_C1–C3_Å": 1.53, "bonded": "C to 2 Si; C to 1 Mo"}, "top": {"eV_against_the_top_on_the_structures_mesh": 0.0, "parting_C1–C3_Å": 1.98, "bonded": "C to 1 Mo and 2 Si; C to 2 Mo"}, "after": {"eV_against_the_top_on_the_structures_mesh": -0.68, "parting_C1–C3_Å": 2.79, "bonded": "C to 1 Mo and 2 Si; C to 2 Mo"}}, "at_the_top": {"bonds_to_the_slab_Å": {"C1–Si(s)": [1.91, 1.91], "C1–Mo(s)": [2.28], "C3–Mo(s)": [2.1, 2.62]}, "own_bonds_Å": {"C1–H2": 1.09, "C3–H4": 1.1, "C3–H5": 1.1}, "bader_charge_e": -1.7, "bader_charges_e": {"C1": -1.46, "H2": 0.1, "C3": -0.41, "H4": 0.04, "H5": 0.04}, "work_function_eV": {"clean": 4.92, "with_it": 4.45}, "d_band_centre_of_the_bonded_atoms_when_clean_eV": -0.32, "largest_move_of_a_slab_atom_Å": 0.1, "wavenumbers_cm-1": "426i 161 272 468 520 589 683 714 815 869 952 1357 2969 3047 3050", "structure_Å": "C1 0.00 0.00 1.03; H2 0.02 0.02 2.12; C3 1.34 1.45 0.99; H4 2.15 0.98 1.57; H5 0.82 2.21 1.57; Mo(s) 0.78 0.84 -0.94; Si(s) 0.24 -1.61 0.03; Si(s) -1.62 0.12 0.03; Mo(s) 2.57 2.77 -0.92"}}, "run_times": ["a search for a fragment's poses with the learned potential PET-MAD (59 atoms): 194 s on 16 vCPUs (Intel Xeon).", "a search for a step's saddles with the learned potential PET-MAD (59 atoms): 1,031 s on 16 vCPUs (Intel Xeon).", "rev-vdW-DF2 search for a saddle and its ends in our DFT code, with the learned potential PET-MAD choosing the steps (59 atoms): 648 s on 16 vCPUs (Intel Xeon).", "rev-vdW-DF2 relaxation of a slab in our DFT code (54 atoms): 20 s on 16 vCPUs (AMD EPYC).", "rev-vdW-DF2 single point on a slab in our DFT code, with a search for lower electronic states, 3 runs (54 to 59 atoms): 14 to 459 s each on 16 vCPUs (AMD EPYC, Intel Xeon).", "r²SCAN+rVV10 single point on a slab in our DFT code, with a search for lower electronic states, 2 runs (54 to 59 atoms): 86 to 105 s each on 16 vCPUs (AMD EPYC, Intel Xeon).", "optB88-vdW single point on a slab in our DFT code, with a search for lower electronic states, 2 runs (54 to 59 atoms): 19 to 57 s each on 16 vCPUs (AMD EPYC, Intel Xeon).", "RPBE single point on a slab in our DFT code, with a search for lower electronic states, 2 runs (54 to 59 atoms): 16 to 25 s each on 16 vCPUs (AMD EPYC).", "searches for saddles and their ends with a learned potential, and not DFT (59 atoms): 20 s on one shared H100.", "rev-vdW-DF2 force constants of an adsorbate by finite differences in our DFT code (59 atoms): 459 s on 16 vCPUs (Intel Xeon)."]}